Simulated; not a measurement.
{"formula": "BaSr2GaO4F", "space_group": "I4/mcm", "property": "electronic permittivity and Born charges", "method": {"name": "HSE06 perturbation theory, with the ions held, on the structure from r²SCAN", "program": "dft", "known_error": "In our tests of HSE06 on 19 crystals without moments, the electronic permittivity was typically 2% from the measured one, and at worst 35% too low."}, "notes": ["The indices and the reflectance, at normal incidence, hold well below the gap and above the vibrations, and the polarisability is by Clausius and Mossotti's relation. A single permittivity is a mean over directions, and the single index and the reflectance follow from the mean electronic permittivity. The principal indices are listed lowest first, and the birefringence is their spread.", "Tensors have x along a and y in the plane of a and b, and a Born tensor is that of the atom at its site's listed position, with a row for each direction of the field.", "The structure's stability wasn't tested in HSE06.", "The remaining notes are on the crystal's structure and ground state.", "The gap in r²SCAN is typically 20 to 30% too narrow, by our tests."], "structure": {"cell": {"a": 6.904, "c": 11.424}, "sites": [["Ba", "4a", 0, 0, 0.25], ["Sr", "8h", 0.1676, 0.6676, 0], ["Ga", "4b", 0, 0.5, 0.25], ["O", "16l", 0.1432, 0.6432, 0.3576], ["F", "4c", 0, 0, 0]], "relaxed_in": "r²SCAN", "starting_structure": "a calculated one from the Materials Cloud three-dimensional crystals database, as copied in the data set Massive Atomic Diversity"}, "values": {"electronic_permittivity": 3.3, "refractive_index": 1.82, "principal_refractive_indices": [1.816, 1.816, 1.818], "birefringence": 0.002, "reflectance_below_the_gap": 0.084, "electronic_polarisability_Å3_per_formula_unit": 14.1, "electronic_permittivity_tensor": [[3.3, 0, 0], [0, 3.3, 0], [0, 0, 3.3]], "born_charges_e": [{"site": "Ba", "mean": 2.62, "tensor": [[2.77, 0, 0], [0, 2.77, 0], [0, 0, 2.32]]}, {"site": "Sr", "mean": 2.52, "tensor": [[2.45, 0.28, 0], [0.28, 2.45, 0], [0, 0, 2.66]]}, {"site": "Ga", "mean": 2.52, "tensor": [[2.41, 0, 0], [0, 2.41, 0], [0, 0, 2.76]]}, {"site": "O", "mean": -2.19, "tensor": [[-2.17, -0.17, -0.24], [-0.17, -2.17, -0.24], [-0.2, -0.2, -2.25]]}, {"site": "F", "mean": -1.41, "tensor": [[-1.41, 0.01, 0], [-0.01, -1.41, 0], [0, 0, -1.39]]}]}, "ground_state": {"method": "r²SCAN", "program": "dft", "energy_above_hull_meV_per_atom": 0, "magnetic_order": "none"}, "run_times": {"this_property": ["HSE06 single point (18 atoms, 16 k-points): 17 s on 16 vCPUs (AMD EPYC).", "HSE06 DFPT permittivity and Born charges with their ground state (18 atoms, 16 k-points): 2.2 min on 16 vCPUs (AMD EPYC).", "Together these used 40 vCPU-minutes."]}}